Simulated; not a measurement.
{"formula": "Ca8SnGe2", "space_group": "C2/m", "property": "orbital make-up of the electronic states", "method": {"name": "r²SCAN, with Löwdin's projections of the states", "program": "our DFT code", "known_error": "In our tests on 61 crystals, our DFT code and VASP agreed within 0.05 eV on a centre and 1 point on a share nine times in ten, but another choice of orbitals often changes a share by 10 to 60% of itself, and typically moves a centre by 0.1 eV, or by 0.3 for an early metal's d and 0.7 for a metal's p."}, "notes": ["Our DFT code projects the states on free atoms' orbitals, made orthogonal by Löwdin's method, and our own script averages over energy, so counts and shares are approximate.", "A shell's centre is the mean energy of the middle 80% of its filled states, over all its element's atoms, and its marks are the means around their 10% and 90% points. Its count includes its share of the bonds, so a formally empty shell has one too.", "Energies are from the Fermi level, and states are counted down to −17 eV. A shell may have gaps between its marks, so its centre is a mean and needn't be a level. Weight in a distant band can pull a mark far out, and the centre too.", "Densities of states are of both spins, and are converged to about 5%, except beside narrow peaks and in dips. Those at the Fermi level are averaged over about 0.1 eV, so beside a steep edge they take in its tail.", "The rest of the states lies in shells that aren't named, such as most elements' outer s, or in no orbital, as between the atoms. Most metals' empty p shells aren't projected on, so their neighbours' counts and shares take in part of that weight.", "The empty d shell of Ca is projected on for the shares, and not for the counts.", "The d shell of Ca is wide enough to take in part of the neighbours' states, so its weight at the Fermi level can be too high.", "These states are calculated without spin–orbit coupling, which would split Sn 5p."], "caution": "The crystal's structure or ground state is in some doubt; see the notes after the results.", "structure": {"cell": {"a": 19.443, "b": 5.07, "c": 7.279, "beta": 104.13}, "sites": [["Ca", "4i", 0.0931, 0, 0.4542], ["Ca", "4i", 0.1684, 0, 0.9685], ["Ca", "4i", 0.2879, 0, 0.6733], ["Ca", "4i", 0.4613, 0, 0.2134], ["Sn", "2a", 0, 0, 0], ["Ge", "4i", 0.3095, 0, 0.2768]], "relaxed_in": "r²SCAN", "starting_structure": "a calculated one from the Alexandria database"}, "values": {"filled_shells": {"Sn 5s": {"electrons_per_atom": 1.7, "centre_eV": -7.41, "lower_mark_eV": -7.6, "upper_mark_eV": -4.9}, "Sn 5p": {"electrons_per_atom": 4.3, "centre_eV": -1.93, "lower_mark_eV": -3.1, "upper_mark_eV": -1.0}, "Ge 4s": {"electrons_per_atom": 1.7, "centre_eV": -8.33, "lower_mark_eV": -8.6, "upper_mark_eV": -6.6}, "Ge 4p": {"electrons_per_atom": 4.4, "centre_eV": -2.07, "lower_mark_eV": -3.2, "upper_mark_eV": -1.3}}, "states_at_the_fermi_level_per_eV_per_atom": 0.46, "mean_states_per_eV_per_atom_in_ranges_from_the_fermi_level": {"−1.5 to 0 eV": 0.33, "−0.3 to 0 eV": 0.36, "0 to 0.3 eV": 0.59, "0 to 1.5 eV": 0.98}, "shares_at_the_fermi_level_percent": {"Ca 3d": 66, "Ge 4p": 4, "Sn 5p": 4, "Ge 4s": 1, "the rest": 25}, "states_at_the_fermi_level_per_eV_per_atom_of_its_element": {"Ca 3d": 0.41, "Sn 5s": 0.019, "Sn 5p": 0.19, "Ge 4s": 0.013, "Ge 4p": 0.11}}, "ground_state": {"method": "r²SCAN", "program": "our DFT code", "energy_above_hull_meV_per_atom": 115, "magnetic_order": "ferromagnetic", "kind_of_order_is_decided_in_this_method": false}, "notes_on_the_results": {"notes": ["Within 1.5 eV of the Fermi level the density of states, per eV and atom and averaged over about 0.1 eV, is highest (1.29) at +1.15 eV. Within 1.5 eV of the Fermi level it is lowest (0.10) at −1.00 eV.", "The remaining notes are on the crystal's structure and ground state.", "The magnetic order is undecided, since a rougher run with opposed spins, which are slight within the atomic spheres, ended near or below parallel spins and wasn't followed up. DFT often gives a metal weak moments that the real one lacks, so this one's may not be real."]}, "run_times": {"this_property": ["Our DFT code, r²SCAN single point with density of states, 2 runs (11 atoms, 245 k-points, 1,960-point k-mesh for the density of states, spin-polarised): 7.6 to 12 min each on 16 vCPUs (AMD EPYC).", "Of these, the runs added for the analysis of the shells (methods run: r²SCAN) used 3.3 vCPU-hours.", "Of these, the runs added for the analysis of the Fermi level (methods run: r²SCAN) used 2.0 vCPU-hours.", "A calculation may also rest on runs that weren't added for it."]}}